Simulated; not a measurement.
{"step": "Rh(cod)(Cp)* → Rh(cyclo[CH2CH2CHCHCH2CHCHCH])(Cp)* + H*", "abbreviations": {"cod": "1,5-cyclooctadiene, C8H12", "Cp": "cyclopentadienyl, C5H5"}, "face": "Rh(100)", "about": "Part of a network of reactions for the thermal atomic layer deposition of Rh on itself. The slab was cut from the crystal at rev-vdW-DF2's lattice (a = 3.811 Å), and is 7.6 Å thick, with its lowest 60% of atoms held. In rev-vdW-DF2 its surface energy is 14% above that of the lowest face that was tried, (111). In rev-vdW-DF2's tests of this slab with Cl, CO and an adatom, a finer k-mesh than the energies' moved an energy of adsorption by up to 0.01 eV (0.6%), a wider cell (where the site was the same) by 0.007 eV (0.4%), and more held layers by 0.02 eV (1.1%), where the percentages are of those energies' mean size.", "method": "Plane-wave PAW DFT in our DFT code. rev-vdW-DF2 made the structures and vibrations, from starts that learned potentials proposed, and r²SCAN+rVV10, optB88-vdW and RPBE are single points on those structures. optB88-vdW is close kin to rev-vdW-DF2, so their agreement shows little, and RPBE has no dispersion, so it binds large fragments too weakly. A star marks what is adsorbed. Each fragment is alone in its cell on a clean face, where a film that grows is crowded and rough. Energies are electronic, with no zero-point energy unless they say so. The slab is Rh125, with its lowest 75 atoms held, in a cell of 1.82 nm² by 27.5 Å, with a dipole correction. Its k-mesh is 2×2 shifted for structures and 3×3 shifted for energies, which are extrapolated from a Gaussian smearing of 0.2 eV. Each energy had a search for lower electronic states. rev-vdW-DF2's also tested for a magnet, and the other methods have spin only where it found one. Wavenumbers are with the slab held still, so by the reduced mass the stretch of a bond to one of its atoms is too low, by up to about half where that atom is much the lighter. Reactants and products are each at their lowest found, and apart, from runs that aren't among those timed here. For a metal complex that any cycle doses, a whole silane, H2, O2, O3 and N2O, that is only among the forms in which it lands from the gas. Free molecules and solids were relaxed in rev-vdW-DF2 too, in cells and meshes of their own, and each method has one cutoff for them and the slab. Atoms count as bonded within 1.22 times the sum of their covalent radii plus 0.1 Å, and hollows of different stacking aren't told apart.", "search": "The learned potential PET-MAD began 18 scans and 40 guesses with the bonds half made, and refined the lowest, which it also tried at 24 other places. Another learned potential climbed from 32 copies of the lowest tops. DFT tried 4 of the lowest paths, and a lower one may exist. Moves between sites and conformers are taken to be faster than the step. One calculator jumped between all these structures, which is the likely cause of any warning on its trajectory's energy.", "known_errors": ["Against 15 barriers of small molecules on Ru, Rh, Ir and NiAl, derived from measurements (three are those of functionals that match molecular beams, one of them RPBE), the mean absolute error was 0.41 eV (46% of the mean size) in rev-vdW-DF2, 0.50 (55%) in r²SCAN+rVV10, 0.35 (39%) in optB88-vdW and 0.16 (18%) in RPBE. On average rev-vdW-DF2 put the 7 from the gas 0.56 eV (77%) too low, the 5 splittings on the surface 0.29 eV (31%) too low and the 3 recombinations 0.28 eV (22%) too high. In rev-vdW-DF2, 29 differences between them of over 0.2 eV (0.87 on average) were 58% off, and 86% had the right sign. So rev-vdW-DF2 missed our pass mark (0.2 eV and 25%, with differences under 50% off and 85% right in sign). RPBE met it. Trends between faces are barely tested. No measured case had a halogen, a precursor or a large ligand, or was on Mo or a silicide.", "In all 26 whole reactions that were checked against tabulated enthalpies (of metal halides, carbonyls and RuO₄), all four methods put the way from the gaseous precursor to the film too far uphill, by a mean 1.6 to 1.9 eV a molecule (47% to 57% of the mean size). Their spread doesn't show this error, and how it's shared among the steps is unknown.", "A random 162 steps were searched again on PET-MAD alone, about three times as hard and from another seed. In rev-vdW-DF2 its top was over 0.1 eV lower (about 14% of a typical barrier) in 24, and that much higher in 11. Only 10 of the lower ones were converged saddles that lead to the products, and those were at most 0.5 eV lower.", "As a test of the program alone, VASP made r²SCAN+rVV10 single points on the same structures for 1099 steps of smaller fragments without spin. Its barriers differed from our DFT code's by a mean 0.004 eV (0.6% of their mean size), and by at most 0.03."], "outcome": "The top is a saddle that was converged on DFT's forces, with a negative curvature along its mode. DFT relaxations from its two sides gave the structures before and after it. Those could stop at 0.05 eV/Å, so either may be a shelf and no true minimum.", "top_above_the_reactants_eV": {"rev-vdW-DF2": 1.06, "r²SCAN+rVV10": 1.12, "optB88-vdW": 1.01, "RPBE": 1.12, "range": "0.11 eV, 10% of their mean size (0.11 eV without RPBE)"}, "top_above_the_free_molecule_eV": {"rev-vdW-DF2": -0.91, "r²SCAN+rVV10": -1.28, "optB88-vdW": -0.94, "RPBE": 0.84, "range": "2.12 eV, 214% of their mean size (0.37 eV without RPBE)", "signs": "differ, but only by RPBE's"}, "reaction_energy_eV": {"rev-vdW-DF2": -2.12, "r²SCAN+rVV10": -2.54, "optB88-vdW": -1.99, "RPBE": -0.44, "range": "2.10 eV, 118% of their mean size (0.55 eV without RPBE)", "signs": "agree"}, "rates": {"about": "By transition-state theory, at kT/h over the highest in free energy of the top and the two sides, with no tunnelling, diffusion or count of equivalent paths. Where two fragments meet, a constant is per site, and is to be multiplied by both coverages. The adsorbate's atoms vibrate harmonically on a rigid slab, with imaginary modes and those under 50 cm⁻¹ raised to that, which understates the entropy of what is loosely bound.", "°C": [200, 300, 400], "forward": {"rev-vdW-DF2_zero_point_change_to_the_top_eV": -0.13, "rev-vdW-DF2_prefactor_over_the_top_at_300_°C_per_s": "6.8e+12", "log10_rate_constant_per_s": {"rev-vdW-DF2": [2.9, 4.6, 5.9], "r²SCAN+rVV10": [2.3, 4.2, 5.5], "optB88-vdW": [3.5, 5.1, 6.3], "RPBE": [2.3, 4.2, 5.5], "range": [1.2, 0.9, 0.8], "range_without_RPBE": [1.2, 0.9, 0.8]}}, "backward": {"rev-vdW-DF2_zero_point_change_to_the_top_eV": 0.15, "rev-vdW-DF2_prefactor_over_the_top_at_300_°C_per_s": "2.2e+14", "log10_rate_constant_per_s": {"rev-vdW-DF2": [-21.1, -14.9, -10.6], "r²SCAN+rVV10": [-26.2, -19.1, -14.2], "optB88-vdW": [-19.2, -13.4, -9.2], "RPBE": [-3.9, -0.7, 1.6], "range": [22.3, 18.4, 15.8], "range_without_RPBE": [7.0, 5.7, 5.0]}}, "from_the_gas": {"about": "Of an ideal gas that is trapped at every collision, and then either leaves or takes this step, on 15 sites a nm².", "collisions_per_site_and_s_at_10_Pa": [4900.0, 4400.0, 4100.0], "log10_chance_per_collision": {"rev-vdW-DF2": [0.0, 0.0, 0.0], "r²SCAN+rVV10": [0.0, 0.0, 0.0], "optB88-vdW": [0.0, 0.0, 0.0], "RPBE": [-12.4, -11.0, -9.9], "range": [12.4, 11.0, 9.9], "range_without_RPBE": [0.0, 0.0, 0.0]}}}, "in_rev-vdW-DF2": {"apart": {"Rh(cod)(Cp)*": "C to 1 Rh (×4); C to 2 Rh", "Rh(cyclo[CH2CH2CHCHCH2CHCHCH])(Cp)*": "Rh to 4 Rh; C to 1 Rh (×7); C to 2 Rh", "H*": "H to 2 Rh"}, "along_the_path": {"before": {"eV_against_the_top_on_the_structures_mesh": -0.24, "parting_C6–H8_Å": 1.14, "bonded": "C to 1 Rh"}, "top": {"eV_against_the_top_on_the_structures_mesh": 0.0, "parting_C6–H8_Å": 1.51, "bonded": "C to 1 Rh (×2); H to 1 Rh"}, "after": {"eV_against_the_top_on_the_structures_mesh": -0.54, "parting_C6–H8_Å": 3.01, "bonded": "C to 1 Rh (×2); H to 2 Rh"}}, "at_the_top": {"bonds_to_the_slab_Å": {"C4–Rh(s)": [2.35], "C6–Rh(s)": [2.29], "H8–Rh(s)": [1.7]}, "own_bonds_Å": {"Rh1–C2": 2.12, "Rh1–C4": 2.15, "C2–C4": 1.45, "C4–C6": 1.48, "C6–C9": 1.54, "Rh1–C12": 2.17, "C9–C12": 1.52, "Rh1–C14": 2.14, "C12–C14": 1.42, "C14–C16": 1.52, "C2–C19": 1.52, "C16–C19": 1.54, "Rh1–C22": 2.3, "Rh1–C24": 2.3, "C22–C24": 1.41, "Rh1–C26": 2.22, "C24–C26": 1.44, "Rh1–C28": 2.23, "C26–C28": 1.43, "Rh1–C30": 2.2, "C22–C30": 1.44, "C28–C30": 1.44}, "bader_charge_e": 0.16, "bader_charges_e": {"Rh1": 0.51, "C2": -0.09, "C4": -0.2, "C6": -0.08, "C9": 0.06, "C12": -0.1, "C14": -0.07, "C16": 0.06, "C19": 0.04, "C22": -0.08, "C24": -0.08, "C26": -0.1, "C28": -0.08, "C30": -0.1}, "work_function_eV": {"clean": 5.37, "with_it": 4.28}, "d_band_centre_of_the_bonded_atoms_when_clean_eV": -1.69, "largest_move_of_a_slab_atom_Å": 0.09, "wavenumbers_cm-1": "771i 25 31 37 42 57 73 106 128 146 193 237 244 294 311 325 334 352 377 400 448 487 500 566 572 579 642 675 690 760 773 779 798 802 808 812 840 854 860 866 883 897 899 909 941 967 977 984 1000 1002 1035 1041 1060 1081 1101 1119 1152 1164 1193 1218 1242 1255 1271 1280 1308 1327 1330 1337 1343 1371 1389 1420 1422 1426 1442 1456 1584 2576 2866 2899 2899 2950 2957 2968 2974 2993 3020 3045 3103 3113 3129 3151 3158", "structure_Å": "Rh1 0.00 0.00 4.33; C2 -0.58 1.39 2.84; H3 -1.60 1.13 2.53; C4 0.47 0.55 2.30; H5 0.17 -0.43 1.82; C6 1.93 0.80 2.30; H7 2.48 -0.16 2.28; H8 2.33 1.87 1.31; C9 2.45 1.65 3.48; H10 2.29 2.73 3.31; H11 3.54 1.52 3.55; C12 1.77 1.18 4.75; H13 2.39 0.60 5.43; C14 0.61 1.81 5.29; H15 0.46 1.70 6.37; C16 -0.06 3.03 4.69; H17 -1.01 3.18 5.23; H18 0.54 3.94 4.87; C19 -0.37 2.86 3.19; H20 -1.27 3.42 2.92; H21 0.44 3.28 2.57; C22 0.30 -2.04 5.35; H23 1.26 -2.43 5.65; C24 -0.37 -2.26 4.13; H25 0.00 -2.85 3.29; C26 -1.61 -1.53 4.14; H27 -2.34 -1.51 3.33; C28 -1.74 -0.88 5.41; H29 -2.58 -0.30 5.76; C30 -0.52 -1.14 6.13; H31 -0.29 -0.79 7.14; Rh(s) -0.22 0.70 0.06; Rh(s) 2.52 0.69 0.09"}}, "notes": ["Rh(cod)(Cp)* is taken as it lands from the gas, with no full bond from its Rh to the slab. A form with one may be much lower, and may be the one in which it lands on another face.", "Whatever has over nine atoms other than H is in a wider cell than the rest. Each energy is taken against its own cell's clean slab."], "doubts": ["Some of these results are doubtful; see the notes after them."], "notes_on_the_results": {"doubts": ["Rh(cyclo[CH2CH2CHCHCH2CHCHCH])(Cp)* has a ring that lies on the slab, and holds its Rh by only one carbon, so it's well on the way to splitting."]}, "run_times": ["a search for a fragment's poses with the learned potential PET-MAD (156 atoms): 2,037 s on 16 vCPUs (AMD EPYC).", "a search for a step's saddles with the learned potential PET-MAD (156 atoms): 4,745 s on 16 vCPUs (AMD EPYC).", "rev-vdW-DF2 search for a saddle and its ends in our DFT code, with the learned potential PET-MAD choosing the steps, 2 runs (156 atoms): 2,033 to 12,012 s each on 16 vCPUs (AMD EPYC, Intel Xeon).", "rev-vdW-DF2 relaxation of a slab in our DFT code (125 atoms): 209 s on 16 vCPUs (Intel Xeon).", "a run of our DFT code that needed more memory, 2 runs (125 to 156 atoms): 336 to 1,071 s each on 16 vCPUs (AMD EPYC, Intel Xeon).", "rev-vdW-DF2 single point on a slab in our DFT code, with a search for lower electronic states, 2 runs (125 to 156 atoms): 582 to 957 s each on 32 vCPUs (AMD EPYC, Intel Xeon).", "r²SCAN+rVV10 single point on a slab in our DFT code, with a search for lower electronic states, 2 runs (125 to 156 atoms): 551 to 1,173 s each on 16 vCPUs (Intel Xeon).", "optB88-vdW single point on a slab in our DFT code, with a search for lower electronic states, 2 runs (125 to 156 atoms): 224 to 394 s each on 16 vCPUs (AMD EPYC, Intel Xeon).", "RPBE single point on a slab in our DFT code, with a search for lower electronic states, 2 runs (125 to 156 atoms): 101 to 150 s each on 16 vCPUs (AMD EPYC).", "rev-vdW-DF2 single point on a slab in our DFT code, with a search for lower electronic states (125 atoms): 273 s on 16 vCPUs (Intel Xeon).", "searches for saddles and their ends with a learned potential, and not DFT (156 atoms): 25 s on one shared H100.", "rev-vdW-DF2 force constants of an adsorbate by finite differences in our DFT code, 6 runs (156 atoms): 1,344 to 2,255 s each on 16 vCPUs (AMD EPYC, Intel Xeon)."]}